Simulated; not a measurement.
{"formula": "SnMoF6", "space_group": "C2/m", "property": "infrared spectrum", "method": {"name": "r²SCAN+U (U = 2.7 eV on Mo), from the harmonic vibrations at Γ and the Born charges, with those charges from Berry phases, and with the electronic permittivity in HSE06", "program": "dft", "known_error": "In our tests of r²SCAN on 200 measured infrared and Raman lines of 41 crystals, half of the frequencies were within 1.6% and nine in ten within 7%, soft ones worst, but no intensity was compared with a measurement; none of those tests was on a magnet."}, "notes": ["In our tests HSE06's electronic permittivity was 5% below the measured one in MnO, and 7 to 25% below PBEsol+U's in four oxides.", "By symmetry, the optical modes are 5Ag + 4Bg, seen in Raman spectra alone; and 5Au + 7Bu, seen in infrared spectra alone.", "Only a few kinds of bond are examined in naming a mode's motion, so it may also stretch others.", "The lines are at their harmonic, transverse frequencies, and a negative one is imaginary. Stability away from Γ wasn't calculated. Intensities are areas, averaged over directions and for a mole of the formula as it's written. A relative one has the largest as 100, and is null where symmetry forbids the line. Brackets give the direction of the field that is absorbed. Only the main shares of the kinetic energy are given.", "The values leave out spin–orbit coupling.", "The remaining notes are on the crystal's structure and ground state.", "The gap in r²SCAN+U may be too narrow, but a U on Mo or W can also open a gap in a crystal that is really a metal.", "r²SCAN+U can choose the wrong magnetic order, or give one to a crystal that really has none.", "With a U, an order of the d orbitals can distort a crystal far more than it really does."], "caution": "Some of these results are doubtful; see the notes after them.", "structure": {"cell": {"a": 10.063, "b": 6.146, "c": 5.895, "beta": 124.87}, "sites": [["Sn", "2a", 0, 0, 0], ["Mo", "2d", 0, 0.5, 0.5], ["F", "4i", 0.2717, 0, 0.1553], ["F", "8j", 0.0593, 0.2761, 0.3397]], "relaxed_in": "r²SCAN+U (U = 2.7 eV on Mo)", "starting_structure": "a calculated one, made by putting other elements into a structure from the Materials Project or the Crystallography Open Database and relaxing it with the learned potential PET-OMat"}, "values": {"infrared_active_lines": 12, "strongest_line_cm-1": 467, "its_intensity_km_per_mol": 1213, "total_intensity_km_per_mol": 4430, "highest_polar_longitudinal_frequency_cm-1": 632, "lines": [{"frequency_cm-1": -28, "symmetry": "Bg", "relative_intensity": null, "raman_active": true, "kinetic_energy": "F 100%", "motion": "turns MoF₆ groups"}, {"frequency_cm-1": 77, "symmetry": "Bg", "relative_intensity": null, "raman_active": true, "kinetic_energy": "F 100%", "motion": "turns MoF₆ groups"}, {"frequency_cm-1": 80, "symmetry": "Bu (⊥ b)", "relative_intensity": 18, "raman_active": false, "kinetic_energy": "Sn 48%, F 46%"}, {"frequency_cm-1": 82, "symmetry": "Au (∥ b)", "relative_intensity": 25, "raman_active": false, "kinetic_energy": "Sn 51%, F 45%"}, {"frequency_cm-1": 110, "symmetry": "Bu (⊥ b)", "relative_intensity": 20, "raman_active": false, "kinetic_energy": "Sn 62%, F 27%"}, {"frequency_cm-1": 124, "symmetry": "Au (∥ b)", "relative_intensity": 0, "raman_active": false, "kinetic_energy": "F 85%", "motion": "bends MoF₆ groups"}, {"frequency_cm-1": 130, "symmetry": "Bu (⊥ b)", "relative_intensity": 10, "raman_active": false, "kinetic_energy": "F 77%", "motion": "bends MoF₆ groups"}, {"frequency_cm-1": 133, "symmetry": "Ag", "relative_intensity": null, "raman_active": true, "kinetic_energy": "F 100%", "motion": "turns MoF₆ groups"}, {"frequency_cm-1": 165, "symmetry": "Au (∥ b)", "relative_intensity": 7, "raman_active": false, "kinetic_energy": "F 99%", "motion": "bends MoF₆ groups"}, {"frequency_cm-1": 180, "symmetry": "Bg", "relative_intensity": null, "raman_active": true, "kinetic_energy": "F 100%", "motion": "bends MoF₆ groups"}, {"frequency_cm-1": 193, "symmetry": "Au (∥ b)", "relative_intensity": 0, "raman_active": false, "kinetic_energy": "F 74%, Mo 25%", "motion": "bends MoF₆ groups"}, {"frequency_cm-1": 194, "symmetry": "Bu (⊥ b)", "relative_intensity": 12, "raman_active": false, "kinetic_energy": "F 81%, Mo 19%", "motion": "bends MoF₆ groups"}, {"frequency_cm-1": 197, "symmetry": "Ag", "relative_intensity": null, "raman_active": true, "kinetic_energy": "F 100%", "motion": "bends MoF₆ groups"}, {"frequency_cm-1": 230, "symmetry": "Bu (⊥ b)", "relative_intensity": 7, "raman_active": false, "kinetic_energy": "F 84%, Mo 16%", "motion": "bends MoF₆ groups"}, {"frequency_cm-1": 232, "symmetry": "Ag", "relative_intensity": null, "raman_active": true, "kinetic_energy": "F 100%", "motion": "bends MoF₆ groups"}, {"frequency_cm-1": 433, "symmetry": "Bu (⊥ b)", "relative_intensity": 73, "raman_active": false, "kinetic_energy": "F 55%, Mo 44%", "motion": "stretches Mo–F antisymmetrically"}, {"frequency_cm-1": 464, "symmetry": "Bu (⊥ b)", "relative_intensity": 94, "raman_active": false, "kinetic_energy": "F 61%, Mo 38%", "motion": "stretches Mo–F antisymmetrically"}, {"frequency_cm-1": 467, "symmetry": "Au (∥ b)", "relative_intensity": 100, "raman_active": false, "kinetic_energy": "F 62%, Mo 37%", "motion": "stretches Mo–F antisymmetrically"}, {"frequency_cm-1": 477, "symmetry": "Ag", "relative_intensity": null, "raman_active": true, "kinetic_energy": "F 100%", "motion": "stretches Mo–F antisymmetrically"}, {"frequency_cm-1": 485, "symmetry": "Bg", "relative_intensity": null, "raman_active": true, "kinetic_energy": "F 100%", "motion": "stretches Mo–F antisymmetrically"}, {"frequency_cm-1": 605, "symmetry": "Ag", "relative_intensity": null, "raman_active": true, "kinetic_energy": "F 100%", "motion": "stretches Mo–F symmetrically"}]}, "ground_state": {"method": "r²SCAN+U", "program": "dft", "energy_above_hull_meV_per_atom": 144, "magnetic_order": "ferromagnetic", "kind_of_order_is_decided_in_this_method": false}, "notes_on_the_results": {"notes": ["The second strongest line, at 464 cm⁻¹, is 94% as strong as the strongest, so a small error could make them change places.", "The Born charges, as means over directions and each element's atoms, are 3.50 for Sn, 4.88 for Mo and −1.40 for F. A line's dipole needn't follow from the mean Born charges, since their principal values run from −3.31 to −0.42 for F.", "The lowest vibration at Γ, at 28i cm⁻¹, is too near zero to tell whether the crystal would distort.", "The remaining notes are on the crystal's structure and ground state.", "The crystal's relaxation moved far from the starting structure.", "The crystal's relaxation began in space group Fm-3m with 8 atoms in the primitive cell, and didn't keep that symmetry.", "The magnetic order is undecided, since the lowest states are too close to rank with confidence.", "The gap depends on the order: in r²SCAN+U and on the same k-points, another state, with opposed spins and no net moment, has a gap that is 0.13 eV wider."]}, "run_times": {"this_property": ["r²SCAN+U finite-difference Γ-point phonons with their ground state (8 atoms, 105 k-points, spin-polarised): 2.3 min on 16 vCPUs (Intel Xeon).", "r²SCAN+U single point with Berry-phase polarisation, 15 runs (8 atoms, 5×5×5 k-mesh, spin-polarised): 7 to 49 s each on 4 vCPUs, summing to 7.5 min.", "HSE06 single point (8 atoms, 3×3×3 k-mesh, spin-polarised): 82 s on 16 vCPUs (AMD EPYC).", "HSE06 DFPT permittivity and Born charges with their ground state (8 atoms, 3×3×3 k-mesh, further k-points of its own for the field's response, spin-polarised): 2.3 min on 16 vCPUs (AMD EPYC).", "Together these used 2.1 vCPU-hours."]}}